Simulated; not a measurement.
{"formula": "Zr6NiBi2", "space_group": "P-62m", "property": "electric field gradients and quadrupole couplings", "method": {"name": "r²SCAN", "program": "our DFT code", "known_error": "In our tests on 74 crystals, 83 quadrupole couplings of various elements lay typically 10% from the measured ones, and within 25% four times in five, though small ones can be far off."}, "notes": ["The gradients are for atoms at rest. Vzz is the tensor's principal value of largest size. A coupling is the size of eQVzz/h, for the isotope's tabulated quadrupole moment Q (Stone, IAEA, INDC(NDS)-0833, 2021, and for Bi arXiv:2503.19488). A site's number counts its element's sites in the structure's order. The gradients are calculated with harder PAW data than usual, which can change the gradients at elements other than Bi by about a tenth.", "Spin–orbit coupling is left out, which can move the gradients at and beside Bi. In our tests it moved some heavy elements' by next to nothing, and Bi's in Bi₂Se₃ by over half.", "The gradient at Ni is less sure than the known error says. In our repeats of gradients over 0.3 × 10²¹ V/m² that passed our other checks, our DFT code's and VASP's sizes differed by over a quarter at 17 of 48 sites of Ni and 12 of 44 of Ir, against 4% of all others."], "caution": "Some of these results are doubtful; see the notes after them.", "structure": {"cell": {"a": 7.87, "c": 3.718}, "sites": [["Zr", "3f", 0.3957, 0, 0], ["Zr", "3g", 0.7646, 0, 0.5], ["Ni", "1a", 0, 0, 0], ["Bi", "2d", "1/3", "2/3", 0.5]], "relaxed_in": "r²SCAN", "starting_structure": "a calculated one from the Materials Project"}, "values": {"sites": {"Zr1": {"Vzz_1e21_V_per_m2": 6.12, "asymmetry": 0.83, "isotope": "91Zr", "quadrupole_coupling_size_MHz": 26.0, "highest_NQR_line_MHz": 7.08}, "Zr2": {"Vzz_1e21_V_per_m2": -4.65, "asymmetry": 0.31, "isotope": "91Zr", "quadrupole_coupling_size_MHz": 19.8, "highest_NQR_line_MHz": 5.83}, "Ni": {"Vzz_1e21_V_per_m2": 5.94, "asymmetry": 0.0, "isotope": "61Ni", "quadrupole_coupling_size_MHz": 23.3, "highest_NQR_line_MHz": 11.6}, "Bi": {"Vzz_1e21_V_per_m2": 4.86, "asymmetry": 0.0, "Vzz_axis": "along c", "isotope": "209Bi", "quadrupole_coupling_size_MHz": 49.5, "highest_NQR_line_MHz": 8.26}}}, "ground_state": {"method": "r²SCAN", "program": "our DFT code", "energy_above_hull_meV_per_atom": 0, "magnetic_order": "none"}, "notes_on_the_results": {"notes": ["By Löwdin's projections, Bi's p orbital along the axis of Vzz holds 1.21 electrons, and the two across it 1.26 each on average. These counts move charge from anions to cations, so they compare only between sites with like neighbours, and to about 0.03 electron. In our tests an imbalance of under 0.2 electron followed the gradient poorly.", "At Zr1, Zr2 and Ni, a coarser mesh of k-points may change the gradient by up to a quarter, or by 0.04 × 10²¹ V/m² where it is small.", "Where the asymmetry is near 1, Vzz's sign and axis say little."]}, "run_times": {"this_property": ["Our DFT code, r²SCAN single point with electric field gradients (9 atoms, 2,662 k-points, 800 eV cutoff): 65 s on 16 vCPUs (AMD EPYC).", "Our DFT code, r²SCAN single point with electric field gradients (9 atoms, 1,088 k-points, 800 eV cutoff): 1.7 min on 4 vCPUs (AMD EPYC).", "Our DFT code, r²SCAN single point (9 atoms, 637 k-points): 37 s on 4 vCPUs (AMD EPYC).", "Together these used 27 vCPU-minutes."]}}